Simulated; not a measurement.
{"material": "PtSb on Ge(001)", "family": "metallic compounds on silicon and germanium", "design": {"semiconductor": "Ge", "face": "(001)", "contact": "PtSb"}, "name": "PtSb on Ge(001)", "semiconductor": "Ge", "semiconductor_face": "(001)", "contact": "PtSb", "contact_structure": "relaxed from COD 1538731", "contact_space_group": "P6_3/mmc", "spin": "none, so any magnetic order is left out", "terminating_element": null, "segregated_element": null, "method": "Periodic cells of alternating semiconductor and contact, each with two interfaces and its own orientation of the contact, which takes the strain. The learned potential PET-MAD chose each cell's endings and arrangement. Our DFT code then relaxed all but the semiconductor's middle in r²SCAN (PAW, 480 eV). A barrier joins r²SCAN's Fermi level to the bulk's HSE06 band edges through the electrostatic potential in that middle, with spin–orbit coupling in the valence edge. It and the interface energy are means of the cell's two interfaces. The interface energy is against the bulk semiconductor and the strained contact, whose strain energy is the learned potential's, at the chemical potentials given, which are in the middle of any range that is left free, and against the pure element for any added atoms. That with no reservoir has each cell at the potentials that favour it least, of those that the two crystals allow. A relaxation has settled once its forces are under 0.12 eV/Å and the next step promises under 0.03 eV, or once they are under 0.35 eV/Å and two steps have gained under 0.03 eV.", "check_against_measurements": {"summary": "This method failed its comparison with measurements on such contacts. Against published barriers of 12 compound contacts on Si and Ge, half of them sputtered nitrides and most with one reading, it was 0.30 eV off (root mean square). The difference between two contacts was 0.36 eV off, which is worse than the 0.26 eV of predicting none, and had the right sign in only 7 of 18 pairs that differ by 0.2 eV or more. Three of the nitrides, including the worst miss, had an amorphous layer at the interface, which the calculation lacks, but it fails without them too. SiGe and interface energies are unchecked. So these values are this method's, and aren't known to be a real contact's.", "properties": {}}, "known_limit": "In the comparison with measurements, six of the seven contacts on Ge whose electron barriers were calculated under 0.35 eV measure 0.49 to 0.60 eV. So a low calculated electron barrier on Ge, or a high one for holes, is probably not a real contact's.", "notes": ["every interface is clean and at 0 K; the search lets the outer 3 to 4 Å of each crystal mix, which for a reactive metal can take up most or all of the contact, as that may be only 11 Å thick", "the search is short and can miss the lowest arrangement, and the barriers have no image lowering or band bending", "the k-mesh is shifted to leave out the zone's centre, so states at a band's very edge aren't sampled; a negative barrier means that the Fermi level lies in the band, and its size is rough", "VASP supplied the band edges' small steps from the k-mesh to the true extrema, and the spin–orbit shift"], "caution": "Some of these results are doubtful; see the notes after them.", "electron_barrier_eV": 0.7, "hole_barrier_eV": -0.04, "hse06_band_gap_eV": 0.65, "interface_energy_J_per_m2": 0.46, "interface_energy_with_no_reservoir_J_per_m2": 0.68, "values_are": "means over the cells", "cells_without_a_result": 0, "barrier_standard_error_eV": 0.1, "barrier_standard_error_is": "from the 0.14 eV by which such a contact's cells usually scatter", "chemical_potentials_against_the_elements_eV": {"Ge": 0.0, "Pt": -0.43, "Sb": -0.43}, "cells": [{"contact_face": "(10-10)", "contact_strains_percent": [2.7, 1.9], "area_angstrom2": 96.6, "formula": "Ge96Pt42Sb32", "electron_barrier_eV": 0.7, "hole_barrier_eV": -0.05, "interface_energy_J_per_m2": 0.43, "k_mesh": [6, 2, 1], "largest_force_eV_per_angstrom": 0.081, "relaxation_settled": true, "thickest_mixed_layer_angstrom": 1.8, "contact_atoms": 74, "contact_atoms_over_3.6_angstrom_from_the_semiconductors": 50, "structure_from_the_learned_potential": {"lattice_angstrom": [[4.013, 4.013, 0.0], [-12.04, 12.04, 0.0], [-0.074, 1.806, 38.792]], "species": ["Sb", "Sb", "Sb", "Sb", "Sb", "Sb", "Sb", "Sb", "Pt", "Pt", "Pt", "Pt", "Pt", "Pt", "Pt", "Ge", "Ge", "Ge", "Ge", "Ge", "Ge", "Ge", "Pt", "Pt", "Ge", "Ge", "Ge", "Ge", "Ge", "Ge", "Ge", "Ge", "Ge", "Ge", "Ge", "Ge", "Ge", "Ge", "Ge", "Ge", "Ge", "Ge", "Ge", "Ge", "Ge", "Ge", "Ge", "Ge", "Ge", "Ge", "Ge", "Ge", "Ge", "Ge", "Ge", "Ge", "Ge", "Ge", "Ge", "Ge", "Ge", "Ge", "Ge", "Ge", "Ge", "Ge", "Ge", "Ge", "Ge", "Ge", "Ge", "Ge", "Ge", "Ge", "Ge", "Ge", "Ge", "Ge", "Ge", "Ge", "Ge", "Ge", "Ge", "Ge", "Ge", "Ge", "Ge", "Ge", "Ge", "Ge", "Ge", "Ge", "Ge", "Ge", "Ge", "Ge", "Ge", "Ge", "Ge", "Ge", "Ge", "Ge", "Ge", "Ge", "Ge", "Ge", "Ge", "Ge", "Ge", "Pt", "Pt", "Ge", "Ge", "Ge", "Pt", "Ge", "Pt", "Pt", "Pt", "Pt", "Pt", "Pt", "Sb", "Sb", "Sb", "Sb", "Sb", "Sb", "Sb", "Sb", "Pt", "Pt", "Pt", "Pt", "Pt", "Pt", "Pt", "Pt", "Sb", "Sb", "Sb", "Sb", "Sb", "Sb", "Sb", "Sb", "Pt", "Pt", "Pt", "Pt", "Pt", "Pt", "Pt", "Pt", "Sb", "Sb", "Sb", "Sb", "Sb", "Sb", "Sb", "Sb", "Pt", "Pt", "Pt", "Pt", "Pt", "Pt", "Pt", "Pt"], "cartesian_positions_angstrom": [[-1.574, 7.589, -15.374], [-7.567, 13.581, -15.444], [1.554, 4.64, -15.322], [-4.666, 10.497, -15.337], [-8.096, 10.109, -14.303], [-5.088, 7.156, -14.156], [1.143, 1.372, -14.2], [-2.004, 4.128, -14.104], [-2.748, 6.578, -13.174], [-8.639, 12.524, -13.184], [-5.774, 9.498, -13.043], [0.38, 3.773, -13.004], [-0.348, 7.968, -12.905], [3.0, 4.725, -12.888], [-5.82, 13.834, -12.275], [-6.702, 11.659, -11.975], [-8.406, 14.638, -11.899], [-7.69, 8.501, -11.771], [-0.022, 5.891, -11.657], [-3.998, 5.636, -11.226], [-4.14, 10.118, -11.252], [-0.038, 2.225, -11.139], [-10.657, 12.073, -10.999], [-6.472, 10.071, -10.159], [-1.913, 5.945, -9.966], [1.853, 6.1, -9.951], [-9.837, 14.228, -9.926], [-2.046, 9.983, -9.914], [-9.132, 10.085, -9.874], [-5.937, 11.989, -8.667], [-6.062, 8.129, -8.64], [-2.033, 7.966, -8.536], [-9.961, 12.125, -8.539], [-2.044, 4.016, -8.464], [1.978, 4.135, -8.482], [-4.07, 8.021, -7.153], [-7.907, 12.094, -7.147], [-3.996, 11.986, -7.128], [-12.004, 12.057, -7.128], [-0.044, 8.036, -7.075], [-0.023, 4.005, -7.063], [-8.02, 10.03, -5.728], [-8.019, 14.063, -5.686], [-4.028, 6.044, -5.683], [-4.011, 10.012, -5.689], [0.008, 1.994, -5.667], [-0.004, 6.024, -5.666], [-2.007, 10.033, -4.257], [-6.02, 10.033, -4.257], [2.007, 6.02, -4.257], [-2.007, 6.02, -4.257], [-6.02, 14.047, -4.257], [2.007, 2.007, -4.257], [-6.02, 8.027, -2.838], [-6.02, 12.04, -2.838], [-2.007, 4.013, -2.838], [-2.007, 8.027, -2.838], [-10.033, 12.04, -2.838], [2.007, 4.013, -2.838], [0.0, 8.027, -1.419], [-4.013, 8.027, -1.419], [4.013, 4.013, -1.419], [0.0, 4.013, -1.419], [-4.013, 12.04, -1.419], [-8.027, 12.04, -1.419], [-4.013, 6.02, 0.0], [-4.013, 10.033, 0.0], [0.0, 2.007, 0.0], [0.0, 6.02, 0.0], [-8.027, 10.033, 0.0], [-8.027, 14.047, 0.0], [2.007, 6.02, 1.419], [-2.007, 6.02, 1.419], [-6.02, 14.047, 1.419], [2.007, 2.007, 1.419], [-2.007, 10.033, 1.419], [-6.02, 10.033, 1.419], [-2.007, 4.013, 2.838], [-2.007, 8.027, 2.838], [-10.033, 12.04, 2.838], [2.007, 4.013, 2.838], [-6.02, 8.027, 2.838], [-6.02, 12.04, 2.838], [4.013, 4.013, 4.257], [0.0, 4.013, 4.257], [-4.013, 12.04, 4.257], [-8.027, 12.04, 4.257], [0.0, 8.027, 4.257], [-4.013, 8.027, 4.257], [0.071, 1.995, 5.655], [0.002, 6.028, 5.686], [-8.041, 10.019, 5.666], [-8.082, 14.053, 5.687], [-4.002, 6.028, 5.7], [-4.01, 10.033, 5.734], [2.084, 5.977, 7.004], [-6.06, 14.019, 7.053], [-6.073, 10.046, 7.136], [-1.997, 6.056, 7.142], [-10.053, 14.036, 7.201], [-5.985, 6.018, 7.184], [-1.956, 3.948, 8.423], [1.886, 4.108, 8.557], [-9.989, 11.925, 8.549], [-6.082, 8.045, 8.573], [-6.293, 12.067, 8.536], [-1.71, 8.036, 8.641], [-8.06, 15.682, 9.802], [-4.22, 12.163, 9.772], [-0.084, 4.656, 9.893], [0.27, 7.677, 10.001], [-8.156, 11.878, 10.288], [-4.64, 8.514, 10.539], [-2.274, 5.513, 10.851], [-2.313, 7.939, 11.07], [0.825, 2.94, 11.302], [-5.215, 10.67, 11.468], [-8.642, 13.998, 11.496], [-7.833, 9.701, 11.61], [-4.639, 6.305, 11.813], [-11.172, 12.608, 11.931], [-1.665, 3.403, 11.996], [2.391, 4.821, 12.741], [-6.97, 7.143, 12.72], [-6.226, 14.05, 12.719], [-0.172, 7.859, 12.877], [-6.584, 10.467, 13.946], [-3.564, 7.418, 14.018], [-9.673, 13.387, 14.084], [-0.736, 4.277, 14.273], [-4.036, 9.949, 15.011], [-7.092, 12.912, 15.088], [1.839, 3.872, 15.195], [-1.097, 6.846, 15.21], [-6.11, 8.01, 15.208], [-9.144, 10.922, 15.175], [-0.149, 1.823, 15.347], [-3.213, 4.962, 15.33], [-1.651, 9.472, 16.348], [-4.608, 12.424, 16.274], [-7.628, 15.395, 16.32], [1.394, 6.42, 16.399], [-5.084, 8.938, 17.541], [-8.101, 11.918, 17.524], [0.941, 2.941, 17.617], [-2.102, 5.951, 17.636], [-5.599, 11.418, 18.666], [-8.596, 14.437, 18.694], [0.421, 5.443, 18.775], [-2.616, 8.442, 18.735], [-7.604, 9.41, 18.671], [-10.608, 12.443, 18.694], [-1.585, 3.44, 18.766], [-4.637, 6.441, 18.764], [-3.11, 10.957, 19.888], [-6.082, 13.94, 19.807], [2.979, 4.955, 19.848], [-0.097, 7.944, 19.916], [-6.641, 10.382, 21.075], [-9.628, 13.454, 21.086], [-0.601, 4.429, 21.148], [-3.65, 7.399, 21.136], [-7.151, 12.897, 22.108], [1.927, 3.987, 22.114], [-1.155, 6.953, 22.254], [-4.183, 9.894, 22.251], [-9.151, 10.832, 22.241], [-0.016, 1.911, 22.39], [-3.083, 4.889, 22.366], [-6.203, 7.893, 22.349]]}, "structure_relaxed_in_r2scan": {"lattice_angstrom": [[4.013, 4.013, 0.0], [-12.04, 12.04, 0.0], [-0.062, 1.77, 38.638]], "species": ["Sb", "Sb", "Sb", "Sb", "Sb", "Sb", "Sb", "Sb", "Pt", "Pt", "Pt", "Pt", "Pt", "Pt", "Pt", "Ge", "Ge", "Ge", "Ge", "Ge", "Ge", "Ge", "Pt", "Pt", "Ge", "Ge", "Ge", "Ge", "Ge", "Ge", "Ge", "Ge", "Ge", "Ge", "Ge", "Ge", "Ge", "Ge", "Ge", "Ge", "Ge", "Ge", "Ge", "Ge", "Ge", "Ge", "Ge", "Ge", "Ge", "Ge", "Ge", "Ge", "Ge", "Ge", "Ge", "Ge", "Ge", "Ge", "Ge", "Ge", "Ge", "Ge", "Ge", "Ge", "Ge", "Ge", "Ge", "Ge", "Ge", "Ge", "Ge", "Ge", "Ge", "Ge", "Ge", "Ge", "Ge", "Ge", "Ge", "Ge", "Ge", "Ge", "Ge", "Ge", "Ge", "Ge", "Ge", "Ge", "Ge", "Ge", "Ge", "Ge", "Ge", "Ge", "Ge", "Ge", "Ge", "Ge", "Ge", "Ge", "Ge", "Ge", "Ge", "Ge", "Ge", "Ge", "Ge", "Ge", "Ge", "Pt", "Pt", "Ge", "Ge", "Ge", "Pt", "Ge", "Pt", "Pt", "Pt", "Pt", "Pt", "Pt", "Sb", "Sb", "Sb", "Sb", "Sb", "Sb", "Sb", "Sb", "Pt", "Pt", "Pt", "Pt", "Pt", "Pt", "Pt", "Pt", "Sb", "Sb", "Sb", "Sb", "Sb", "Sb", "Sb", "Sb", "Pt", "Pt", "Pt", "Pt", "Pt", "Pt", "Pt", "Pt", "Sb", "Sb", "Sb", "Sb", "Sb", "Sb", "Sb", "Sb", "Pt", "Pt", "Pt", "Pt", "Pt", "Pt", "Pt", "Pt"], "cartesian_positions_angstrom": [[-1.579, 7.667, -15.349], [-7.611, 13.591, -15.41], [1.504, 4.676, -15.283], [-4.728, 10.51, -15.31], [-8.131, 10.124, -14.288], [-5.169, 7.156, -14.133], [1.079, 1.417, -14.194], [-2.04, 4.191, -14.049], [-2.814, 6.636, -13.196], [-8.715, 12.531, -13.173], [-5.82, 9.527, -13.024], [0.339, 3.829, -12.953], [-0.389, 7.934, -12.845], [2.968, 4.723, -12.869], [-5.788, 13.845, -12.212], [-6.761, 11.698, -11.95], [-8.38, 14.646, -11.912], [-7.719, 8.48, -11.719], [-0.021, 5.894, -11.549], [-3.973, 5.657, -11.239], [-4.163, 10.094, -11.214], [-0.072, 2.231, -11.142], [-10.639, 12.063, -10.926], [-6.475, 10.066, -10.16], [-1.927, 5.936, -9.914], [1.865, 6.089, -9.901], [-9.859, 14.238, -9.942], [-2.033, 9.965, -9.921], [-9.122, 10.072, -9.82], [-5.935, 11.978, -8.649], [-6.057, 8.118, -8.644], [-2.025, 7.962, -8.517], [-9.948, 12.128, -8.494], [-2.038, 4.011, -8.418], [1.984, 4.123, -8.452], [-4.074, 8.012, -7.157], [-7.888, 12.074, -7.117], [-3.991, 11.966, -7.122], [-12.0, 12.044, -7.104], [-0.046, 8.032, -7.059], [-0.014, 3.989, -7.043], [-8.021, 10.008, -5.723], [-8.02, 14.053, -5.674], [-4.03, 6.04, -5.681], [-4.009, 9.995, -5.682], [0.008, 1.988, -5.652], [-0.002, 6.018, -5.66], [-2.007, 10.033, -4.257], [-6.02, 10.033, -4.257], [2.007, 6.02, -4.257], [-2.007, 6.02, -4.257], [-6.02, 14.047, -4.257], [2.007, 2.007, -4.257], [-6.02, 8.027, -2.838], [-6.02, 12.04, -2.838], [-2.007, 4.013, -2.838], [-2.007, 8.027, -2.838], [-10.033, 12.04, -2.838], [2.007, 4.013, -2.838], [0.0, 8.027, -1.419], [-4.013, 8.027, -1.419], [4.013, 4.013, -1.419], [0.0, 4.013, -1.419], [-4.013, 12.04, -1.419], [-8.027, 12.04, -1.419], [-4.013, 6.02, 0.0], [-4.013, 10.033, 0.0], [0.0, 2.007, 0.0], [0.0, 6.02, 0.0], [-8.027, 10.033, 0.0], [-8.027, 14.047, 0.0], [2.007, 6.02, 1.419], [-2.007, 6.02, 1.419], [-6.02, 14.047, 1.419], [2.007, 2.007, 1.419], [-2.007, 10.033, 1.419], [-6.02, 10.033, 1.419], [-2.007, 4.013, 2.838], [-2.007, 8.027, 2.838], [-10.033, 12.04, 2.838], [2.007, 4.013, 2.838], [-6.02, 8.027, 2.838], [-6.02, 12.04, 2.838], [4.013, 4.013, 4.257], [0.0, 4.013, 4.257], [-4.013, 12.04, 4.257], [-8.027, 12.04, 4.257], [0.0, 8.027, 4.257], [-4.013, 8.027, 4.257], [0.066, 1.993, 5.647], [-0.011, 6.033, 5.676], [-8.03, 10.017, 5.667], [-8.078, 14.056, 5.685], [-4.011, 6.031, 5.69], [-4.005, 10.028, 5.74], [2.073, 5.989, 6.991], [-6.052, 14.021, 7.042], [-6.064, 10.041, 7.144], [-2.004, 6.083, 7.136], [-10.056, 14.053, 7.191], [-5.98, 6.004, 7.199], [-1.967, 3.966, 8.391], [1.878, 4.116, 8.551], [-10.001, 11.94, 8.525], [-6.111, 8.042, 8.588], [-6.271, 12.071, 8.533], [-1.716, 8.035, 8.684], [-8.067, 15.728, 9.807], [-4.236, 12.139, 9.847], [-0.115, 4.68, 9.878], [0.293, 7.594, 9.964], [-8.155, 11.899, 10.215], [-4.591, 8.421, 10.505], [-2.325, 5.443, 10.892], [-2.288, 7.875, 11.118], [0.852, 2.943, 11.217], [-5.159, 10.548, 11.482], [-8.64, 13.995, 11.455], [-7.808, 9.795, 11.577], [-4.638, 6.28, 11.892], [-11.17, 12.628, 11.936], [-1.61, 3.318, 11.989], [2.388, 4.748, 12.704], [-6.968, 7.219, 12.712], [-6.228, 14.106, 12.653], [-0.161, 7.764, 12.834], [-6.583, 10.503, 13.922], [-3.452, 7.498, 13.947], [-9.697, 13.371, 14.08], [-0.768, 4.251, 14.264], [-4.06, 9.956, 14.977], [-7.157, 12.986, 15.022], [1.863, 3.931, 15.187], [-0.978, 6.779, 15.244], [-6.159, 8.058, 15.215], [-9.077, 10.864, 15.147], [-0.074, 1.842, 15.388], [-3.284, 5.081, 15.173], [-1.658, 9.515, 16.275], [-4.684, 12.377, 16.212], [-7.607, 15.406, 16.268], [1.447, 6.443, 16.352], [-5.077, 8.946, 17.492], [-8.103, 11.941, 17.472], [0.995, 3.001, 17.592], [-2.135, 5.941, 17.556], [-5.628, 11.443, 18.663], [-8.582, 14.472, 18.683], [0.444, 5.422, 18.786], [-2.611, 8.423, 18.665], [-7.606, 9.415, 18.532], [-10.587, 12.463, 18.597], [-1.605, 3.462, 18.673], [-4.668, 6.449, 18.67], [-3.123, 10.976, 19.792], [-6.048, 13.975, 19.715], [3.02, 5.006, 19.779], [-0.127, 7.927, 19.823], [-6.623, 10.392, 20.988], [-9.661, 13.46, 21.022], [-0.666, 4.407, 21.072], [-3.653, 7.392, 21.046], [-7.183, 12.923, 21.999], [1.863, 4.035, 21.97], [-1.172, 6.962, 22.147], [-4.164, 9.842, 22.164], [-9.121, 10.796, 22.119], [-0.024, 1.883, 22.301], [-3.119, 4.901, 22.272], [-6.271, 7.92, 22.205]]}}, {"contact_face": "(10-11)", "contact_strains_percent": [1.2, -3.9], "area_angstrom2": 80.5, "formula": "Ge90Pt27Sb29", "electron_barrier_eV": 0.69, "hole_barrier_eV": -0.04, "interface_energy_J_per_m2": 0.49, "rough_electron_barriers_at_the_semiconductors_upper_and_lower_faces_from_the_field_in_its_middle_eV": [0.63, 0.75], "k_mesh": [4, 4, 1], "largest_force_eV_per_angstrom": 0.076, "relaxation_settled": true, "thickest_mixed_layer_angstrom": 1.8, "contact_atoms": 56, "contact_atoms_over_3.6_angstrom_from_the_semiconductors": 37, "structure_from_the_learned_potential": {"lattice_angstrom": [[4.013, 8.027, 0.0], [-8.027, 4.013, 0.0], [1.152, 1.34, 40.801]], "species": ["Sb", "Sb", "Sb", "Pt", "Pt", "Pt", "Ge", "Sb", "Sb", "Pt", "Sb", "Sb", "Sb", "Pt", "Pt", "Ge", "Ge", "Ge", "Ge", "Ge", "Ge", "Ge", "Ge", "Ge", "Ge", "Ge", "Ge", "Ge", "Ge", "Ge", "Ge", "Ge", "Ge", "Ge", "Ge", "Ge", "Ge", "Ge", "Ge", "Ge", "Ge", "Ge", "Ge", "Ge", "Ge", "Ge", "Ge", "Ge", "Ge", "Ge", "Ge", "Ge", "Ge", "Ge", "Ge", "Ge", "Ge", "Ge", "Ge", "Ge", "Ge", "Ge", "Ge", "Ge", "Ge", "Ge", "Ge", "Ge", "Ge", "Ge", "Ge", "Ge", "Ge", "Ge", "Ge", "Ge", "Ge", "Ge", "Ge", "Ge", "Ge", "Ge", "Ge", "Ge", "Ge", "Ge", "Ge", "Ge", "Ge", "Ge", "Ge", "Ge", "Ge", "Ge", "Ge", "Ge", "Ge", "Ge", "Ge", "Ge", "Ge", "Ge", "Ge", "Ge", "Pt", "Sb", "Sb", "Sb", "Pt", "Pt", "Sb", "Sb", "Sb", "Pt", "Pt", "Pt", "Pt", "Pt", "Pt", "Sb", "Sb", "Sb", "Sb", "Sb", "Sb", "Pt", "Pt", "Pt", "Sb", "Sb", "Sb", "Pt", "Pt", "Pt", "Sb", "Sb", "Sb", "Pt", "Pt", "Pt", "Sb", "Sb", "Sb", "Pt", "Pt", "Pt"], "cartesian_positions_angstrom": [[-0.747, 3.424, -16.203], [-0.688, 10.05, -16.237], [-4.701, 8.712, -16.082], [-5.42, 4.304, -14.854], [-1.401, 5.546, -14.742], [2.592, 6.893, -14.676], [-6.333, 6.437, -13.723], [-2.115, 7.964, -13.758], [-1.99, 1.308, -13.712], [-0.531, 10.111, -13.39], [0.834, 5.464, -13.243], [-3.339, 4.49, -13.21], [-3.306, 11.443, -13.075], [-4.677, 8.188, -12.965], [-0.01, 1.797, -11.961], [-4.092, 6.359, -11.404], [-0.008, 9.335, -11.142], [-4.022, 9.737, -11.146], [0.082, 6.804, -11.081], [-6.257, 5.991, -10.225], [-1.795, 1.943, -10.18], [-2.027, 6.142, -9.969], [-1.986, 9.904, -9.789], [2.025, 6.143, -9.749], [-1.999, 3.983, -8.72], [-6.018, 4.057, -8.622], [1.937, 3.948, -8.61], [2.114, 8.177, -8.436], [-2.033, 7.974, -8.339], [-3.985, 4.02, -7.212], [-0.048, 4.018, -7.168], [-4.111, 7.99, -7.078], [-7.941, 4.035, -7.061], [0.055, 8.046, -7.05], [0.0, 10.077, -5.691], [-4.021, 5.98, -5.689], [-4.018, 10.025, -5.678], [0.008, 2.04, -5.68], [0.008, 6.006, -5.686], [2.007, 6.02, -4.257], [-2.007, 2.007, -4.257], [-2.007, 6.02, -4.257], [-2.007, 10.033, -4.257], [-6.02, 6.02, -4.257], [2.007, 8.027, -2.838], [-2.007, 4.013, -2.838], [-2.007, 8.027, -2.838], [-6.02, 4.013, -2.838], [-6.02, 8.027, -2.838], [-4.013, 8.027, -1.419], [0.0, 0.0, -1.419], [0.0, 4.013, -1.419], [0.0, 8.027, -1.419], [-4.013, 4.013, -1.419], [-4.013, 10.033, 0.0], [0.0, 2.007, 0.0], [0.0, 6.02, 0.0], [0.0, 10.033, 0.0], [-4.013, 6.02, 0.0], [-2.007, 6.02, 1.419], [-2.007, 10.033, 1.419], [-6.02, 6.02, 1.419], [2.007, 6.02, 1.419], [-2.007, 2.007, 1.419], [-2.007, 8.027, 2.838], [-6.02, 4.013, 2.838], [-6.02, 8.027, 2.838], [2.007, 8.027, 2.838], [-2.007, 4.013, 2.838], [0.0, 4.013, 4.257], [0.0, 8.027, 4.257], [-4.013, 4.013, 4.257], [-4.013, 8.027, 4.257], [0.0, 0.0, 4.257], [-0.006, 6.019, 5.676], [-0.004, 10.031, 5.682], [-4.014, 6.024, 5.69], [-4.02, 10.026, 5.686], [-0.003, 2.01, 5.678], [-2.008, 2.003, 7.102], [-6.03, 6.05, 7.109], [1.989, 5.986, 7.107], [-2.01, 9.993, 7.112], [-2.0, 6.046, 7.116], [-6.044, 4.008, 8.455], [1.918, 7.996, 8.495], [-1.925, 4.032, 8.504], [-5.987, 8.031, 8.608], [-2.042, 8.016, 8.621], [-3.987, 4.068, 9.795], [3.947, 7.923, 9.825], [0.039, 4.032, 10.043], [-0.027, 8.002, 10.047], [-4.021, 8.041, 10.148], [-0.019, 1.858, 11.231], [-4.036, 2.136, 11.246], [-4.011, 5.902, 11.436], [-4.037, 10.139, 11.519], [0.029, 6.024, 11.591], [-2.016, 2.237, 12.6], [-6.093, 5.213, 12.561], [-1.92, 10.722, 12.716], [-2.035, 5.712, 12.977], [2.035, 6.262, 13.126], [-1.411, 3.79, 14.37], [1.276, 8.642, 14.625], [-2.802, 7.637, 14.817], [1.167, 2.465, 14.758], [-1.321, 9.944, 14.956], [-5.384, 8.775, 14.996], [-3.845, 4.081, 15.462], [-3.777, 10.85, 15.548], [0.15, 5.456, 15.647], [-0.686, 1.206, 16.298], [-4.658, 6.443, 16.464], [-0.678, 7.776, 16.576], [0.133, 5.639, 18.28], [-3.883, 11.025, 18.192], [-3.854, 4.301, 18.149], [-1.317, 3.25, 17.962], [-5.312, 8.638, 17.989], [-1.324, 10.011, 17.95], [-2.431, 6.6, 18.419], [1.602, 8.001, 18.318], [-6.46, 5.304, 18.306], [-3.139, 2.141, 19.747], [0.839, 3.446, 19.76], [-3.17, 8.829, 19.742], [0.107, 5.736, 21.058], [-3.902, 11.087, 21.055], [-3.907, 4.394, 21.02], [1.575, 8.023, 21.297], [-6.432, 5.362, 21.324], [-2.463, 6.701, 21.305], [-0.979, 8.99, 21.513], [-0.971, 2.282, 21.546], [-5.003, 7.666, 21.554], [-1.717, 4.558, 22.817], [2.298, 5.89, 22.848], [-5.766, 3.194, 22.834], [1.58, 8.086, 24.25], [-6.478, 5.412, 24.19], [-2.491, 6.798, 24.17], [-0.96, 2.402, 24.38], [-5.116, 7.803, 24.511], [-0.999, 9.071, 24.362]]}, "structure_relaxed_in_r2scan": {"lattice_angstrom": [[4.013, 8.027, 0.0], [-8.027, 4.013, 0.0], [1.136, 1.361, 40.781]], "species": ["Sb", "Sb", "Sb", "Pt", "Pt", "Pt", "Ge", "Sb", "Sb", "Pt", "Sb", "Sb", "Sb", "Pt", "Pt", "Ge", "Ge", "Ge", "Ge", "Ge", "Ge", "Ge", "Ge", "Ge", "Ge", "Ge", "Ge", "Ge", "Ge", "Ge", "Ge", "Ge", "Ge", "Ge", "Ge", "Ge", "Ge", "Ge", "Ge", "Ge", "Ge", "Ge", "Ge", "Ge", "Ge", "Ge", "Ge", "Ge", "Ge", "Ge", "Ge", "Ge", "Ge", "Ge", "Ge", "Ge", "Ge", "Ge", "Ge", "Ge", "Ge", "Ge", "Ge", "Ge", "Ge", "Ge", "Ge", "Ge", "Ge", "Ge", "Ge", "Ge", "Ge", "Ge", "Ge", "Ge", "Ge", "Ge", "Ge", "Ge", "Ge", "Ge", "Ge", "Ge", "Ge", "Ge", "Ge", "Ge", "Ge", "Ge", "Ge", "Ge", "Ge", "Ge", "Ge", "Ge", "Ge", "Ge", "Ge", "Ge", "Ge", "Ge", "Ge", "Ge", "Pt", "Sb", "Sb", "Sb", "Pt", "Pt", "Sb", "Sb", "Sb", "Pt", "Pt", "Pt", "Pt", "Pt", "Pt", "Sb", "Sb", "Sb", "Sb", "Sb", "Sb", "Pt", "Pt", "Pt", "Sb", "Sb", "Sb", "Pt", "Pt", "Pt", "Sb", "Sb", "Sb", "Pt", "Pt", "Pt", "Sb", "Sb", "Sb", "Pt", "Pt", "Pt"], "cartesian_positions_angstrom": [[-0.757, 3.442, -16.185], [-0.695, 10.076, -16.251], [-4.702, 8.706, -16.084], [-5.399, 4.304, -14.824], [-1.406, 5.565, -14.721], [2.636, 6.886, -14.668], [-6.312, 6.433, -13.687], [-2.137, 7.969, -13.781], [-1.971, 1.286, -13.679], [-0.504, 10.059, -13.41], [0.832, 5.512, -13.239], [-3.315, 4.472, -13.166], [-3.291, 11.452, -13.042], [-4.675, 8.225, -12.961], [0.003, 1.798, -11.925], [-4.105, 6.367, -11.378], [-0.021, 9.334, -11.118], [-4.042, 9.738, -11.109], [0.076, 6.807, -11.047], [-6.258, 5.996, -10.185], [-1.803, 1.932, -10.167], [-2.029, 6.133, -9.961], [-2.007, 9.903, -9.778], [2.007, 6.137, -9.722], [-2.01, 3.976, -8.707], [-6.028, 4.054, -8.605], [1.941, 3.945, -8.585], [2.106, 8.175, -8.419], [-2.031, 7.967, -8.332], [-3.993, 4.017, -7.201], [-0.051, 4.019, -7.156], [-4.103, 7.985, -7.069], [-7.948, 4.034, -7.05], [0.048, 8.047, -7.044], [-0.004, 10.074, -5.686], [-4.019, 5.978, -5.683], [-4.02, 10.023, -5.675], [0.007, 2.039, -5.673], [0.008, 6.008, -5.683], [2.007, 6.02, -4.257], [-2.007, 2.007, -4.257], [-2.007, 6.02, -4.257], [-2.007, 10.033, -4.257], [-6.02, 6.02, -4.257], [2.007, 8.027, -2.838], [-2.007, 4.013, -2.838], [-2.007, 8.027, -2.838], [-6.02, 4.013, -2.838], [-6.02, 8.027, -2.838], [-4.013, 8.027, -1.419], [0.0, 0.0, -1.419], [0.0, 4.013, -1.419], [0.0, 8.027, -1.419], [-4.013, 4.013, -1.419], [-4.013, 10.033, 0.0], [0.0, 2.007, 0.0], [0.0, 6.02, 0.0], [0.0, 10.033, 0.0], [-4.013, 6.02, 0.0], [-2.007, 6.02, 1.419], [-2.007, 10.033, 1.419], [-6.02, 6.02, 1.419], [2.007, 6.02, 1.419], [-2.007, 2.007, 1.419], [-2.007, 8.027, 2.838], [-6.02, 4.013, 2.838], [-6.02, 8.027, 2.838], [2.007, 8.027, 2.838], [-2.007, 4.013, 2.838], [0.0, 4.013, 4.257], [0.0, 8.027, 4.257], [-4.013, 4.013, 4.257], [-4.013, 8.027, 4.257], [0.0, 0.0, 4.257], [-0.005, 6.019, 5.673], [-0.0, 10.029, 5.682], [-4.012, 6.023, 5.686], [-4.015, 10.026, 5.686], [-0.002, 2.011, 5.676], [-2.003, 2.005, 7.102], [-6.028, 6.048, 7.102], [1.993, 5.991, 7.098], [-2.006, 9.994, 7.11], [-1.999, 6.046, 7.108], [-6.041, 4.01, 8.452], [1.94, 7.997, 8.493], [-1.934, 4.035, 8.499], [-5.986, 8.033, 8.587], [-2.03, 8.012, 8.609], [-3.993, 4.071, 9.786], [3.962, 7.927, 9.828], [0.039, 4.029, 10.012], [-0.008, 8.002, 10.02], [-4.016, 8.036, 10.117], [-0.003, 1.875, 11.224], [-4.025, 2.126, 11.225], [-4.014, 5.911, 11.418], [-4.007, 10.125, 11.503], [0.065, 6.017, 11.546], [-2.009, 2.254, 12.564], [-6.085, 5.206, 12.564], [-1.9, 10.706, 12.711], [-2.014, 5.733, 12.892], [2.066, 6.219, 13.093], [-1.453, 3.834, 14.309], [1.287, 8.612, 14.534], [-2.803, 7.621, 14.78], [1.176, 2.451, 14.78], [-1.328, 9.937, 14.985], [-5.384, 8.763, 15.039], [-3.836, 4.067, 15.484], [-3.786, 10.85, 15.559], [0.119, 5.459, 15.613], [-0.73, 1.187, 16.261], [-4.66, 6.401, 16.466], [-0.728, 7.754, 16.601], [0.146, 5.637, 18.267], [-3.864, 11.033, 18.229], [-3.865, 4.295, 18.197], [-1.304, 3.237, 17.948], [-5.309, 8.653, 17.956], [-1.316, 9.996, 17.946], [-2.44, 6.594, 18.408], [1.6, 8.018, 18.271], [-6.456, 5.32, 18.306], [-3.142, 2.142, 19.761], [0.864, 3.459, 19.766], [-3.193, 8.814, 19.746], [0.105, 5.762, 21.033], [-3.919, 11.102, 21.037], [-3.92, 4.405, 21.008], [1.584, 8.055, 21.337], [-6.443, 5.388, 21.336], [-2.47, 6.719, 21.307], [-0.978, 8.996, 21.498], [-0.975, 2.314, 21.528], [-5.004, 7.677, 21.564], [-1.719, 4.573, 22.765], [2.283, 5.889, 22.803], [-5.795, 3.202, 22.764], [1.581, 8.102, 24.245], [-6.484, 5.412, 24.208], [-2.503, 6.818, 24.178], [-0.983, 2.448, 24.387], [-5.171, 7.834, 24.534], [-0.997, 9.111, 24.317]]}}], "notes_on_the_results": {"notes": ["at hole barriers under 0.02 eV the Fermi level is inside r²SCAN's own valence band, whose holes may hold the barrier up", "in all of its cells the two crystals have mixed, so the interface isn't abrupt: the barrier there is that of the mixed layer found, and not of the contact's own crystal and face, and the interface energy includes the heat of that reaction, as far as this thin cell and short search let it go", "the search could add or remove atoms at the chemical potentials given, as if from a reservoir, and the interface energy includes what that gained; had the two crystals been their only source, with pure elements left over, the same cells would give 0.68 J/m², or less if those elements reacted in turn"]}, "run_times": ["structure search with the learned potential PET-MAD, 2 runs (146 to 170 atoms): 479 to 659 s each on 16 vCPUs (Intel Xeon).", "r²SCAN relaxation in our DFT code, 2 runs (146 to 170 atoms): 254 to 509 s each on 16 vCPUs (AMD EPYC).", "r²SCAN single point in our DFT code (170 atoms): 417 s on 60 vCPUs (AMD EPYC).", "r²SCAN single point in our DFT code (146 atoms): 185 s on 60 vCPUs (AMD EPYC)."]}